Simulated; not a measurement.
{"formula": "Ac2MnSnO6", "space_group": "C2/m", "property": "band gap", "method": {"name": "HSE06, without phonons or spin–orbit coupling, but for the values that name the coupling", "program": "dft", "known_error": "In our tests on eight chalcogenides of divalent manganese, HSE06 missed the measured gap by 0.3 eV on average, and was about 1 eV too narrow in the one oxide."}, "notes": ["Whether the gap is direct is judged in the zone of the magnetic cell, which is twice as large as the crystal's primitive cell and folds its bands.", "Excitations within a partly filled d shell can absorb light far below this gap.", "That is with the moments along c, and is only an estimate, since a magnet's band edges may be other states in the two methods.", "The remaining notes are on the crystal's structure and ground state.", "r²SCAN+U can choose the wrong magnetic order, or give one to a crystal that really has none."], "values": {"band_gap_eV": 3.02, "gap_type": "direct", "least_direct_gap_eV": 3.02, "band_gap_with_spin_orbit_eV": 3.03, "sizes_of_the_largest_moments_within_atomic_spheres_μB": {"Mn": 4.21}}, "structure": {"cell": {"a": 10.119, "b": 5.797, "c": 5.882, "beta": 125.28}, "sites": [["Mn", "2a", 0, 0, 0], ["Ac", "4i", 0.2497, 0, 0.7391], ["Sn", "2d", 0, 0.5, 0.5], ["O", "4i", 0.2579, 0, 0.169], ["O", "8j", 0.0508, 0.2534, 0.3083]], "relaxed_in": "r²SCAN+U (U = 1.7 eV on Mn)", "starting_structure": "a calculated one from the Alexandria database"}, "ground_state": {"method": "r²SCAN+U", "program": "dft", "energy_above_hull_meV_per_atom": 0, "band_gap_eV": 2.27, "band_gap_with_spin_orbit_eV": 2.28, "magnetic_order": "antiferromagnetic"}, "notes_on_the_results": {"notes": ["The gap with spin–orbit coupling is HSE06's, plus the 0.01 eV that the coupling adds to the gap in r²SCAN+U on this structure."]}, "run_times": {"this_property": ["HSE06 single point with band energies (20 atoms, 24 k-points, bands at 4 k-points, spin-polarised): 30 s on 32 vCPUs (AMD EPYC)."]}}